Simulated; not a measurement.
{"formula": "NaI", "space_group": "Fm-3m", "property": "the optical frequencies, with the atoms that move in each", "method": {"name": "lattice dynamics at Γ, starting from the crystal as relaxed in MS2", "program": "VASP 6.6.1", "run_in": "MS2", "as_run": ["VASP calculated the vibrations at Γ from displacements in MS2, for the relaxed crystal."], "in_general": "The harmonic frequencies at the zone centre of the primitive cell are calculated in the ground state's own method and magnetic order, for a metal or an insulator. They leave out the longitudinal shift, anharmonicity and the rest of the zone, so they can't show that a crystal is stable. Against 15 or more crystals' measurements, r²SCAN's and HSE06's highest frequency was typically 2 or 3% off, more if soft. Our DFT code gives the force constants, or VASP the forces on displaced atoms, from which our own scripts take them. The scripts impose the crystal's symmetry and the acoustic sum rule, and find the modes."}, "notes": ["VASP calculated the vibrations at Γ from displacements in MS2, for the relaxed crystal."], "structure": {"cell": {"a": 6.44}, "sites": [["Na", "4a", 0, 0, 0], ["I", "4b", 0.5, 0.5, 0.5]], "relaxed_in": "MS2", "starting_structure": "a measured one from the Crystallography Open Database"}, "values": {"lowest_optical_vibration_at_Γ_in_cm⁻¹": 112, "highest_vibration_at_Γ_without_the_longitudinal_shift_in_cm⁻¹": 112}, "notes_on_the_results": {"notes": ["Optical vibrations at Γ in cm⁻¹: 112 (×3). Its kinetic energy is 85% Na and 15% I. In a polar crystal these are the transverse frequencies.", "Each element's frequency in cm⁻¹, if one of its atoms moved in every primitive cell, all in step, with the other atoms held, as a root mean square over sites and directions: Na 103 and I 44. The root mean square of all the frequencies at Γ, with the three acoustic ones as zero, is 79 cm⁻¹."]}, "run_times": {"this_calculation": ["VASP, MS2 forces in one displaced cell for Γ phonons, 4 runs (2 atoms, 5×5×5 k-mesh): 23 to 30 s each on 16 vCPUs (AMD EPYC), summing to 1.8 min."]}}